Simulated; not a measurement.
{"formula": "Sr3Zr2O7", "space_group": "I4/mmm", "property": "Seebeck coefficient against doping and temperature", "of": {"carriers": "holes"}, "method": {"name": "Boltzmann equation at a constant relaxation time, on HSE06's bands with spin–orbit coupling, as our own script fitted them to its levels and r²SCAN's", "program": "The DFT code and BoltzTraP2 26.3.1", "known_error": "In our only tests with gaps over 1 eV in r²SCAN, on three oxides and TiCoSb, whose gaps reach 2.2 eV, it fell short of all 14 measured coefficients, typically by a third. Our checks add no k-points between the lines that a note describes, so a value can occasionally be off by several times what they show, above all where many bands cross near an edge, as in a supercell."}, "notes": ["Each mass is that of one parabolic band with as many holes and the same conductivity or Seebeck coefficient.", "The values without an axis are for grains of all orientations side by side.", "While one sign of carrier conducts, the coefficient depends on how the relaxation time changes with energy, and not on its length. The second set of values has scattering in proportion to the density of states, which in doped crystals missed measurements by more, nearly always falling short, and sometimes had the wrong sign.", "Doping only moves the Fermi level in the static crystal's bands, which is crude at 10²¹ per cm³. Phonon drag and polarons are left out, and whether the crystal can be so doped or so heated isn't calculated.", "The remaining notes are on the crystal's structure and ground state.", "The gap in r²SCAN is typically 20 to 30% too narrow, by our tests."], "caution": "Some of these results are doubtful; see the notes after them.", "values": {"net_doping_per_cm3": [1e+18, 1e+19, 1e+20, 1e+21], "seebeck_coefficient_microvolt_per_K": {"300 K": [615, 417, 225, 92], "600 K": [733, 535, 340, 171], "900 K": [802, 604, 407, 222]}, "seebeck_coefficient_with_scattering_by_density_of_states_microvolt_per_K": {"300 K": [558, 360, 167, 14], "600 K": [655, 457, 261, 94], "900 K": [723, 525, 328, 148]}, "seebeck_coefficient_by_axis_microvolt_per_K": {"a": {"300 K": [623, 426, 236, 106], "600 K": [747, 549, 354, 180], "900 K": [812, 614, 417, 229]}, "c": {"300 K": [606, 408, 214, 71], "600 K": [715, 517, 322, 156], "900 K": [788, 589, 393, 210]}}, "conductivity_over_relaxation_time_1e18_per_ohm_m_s": {"300 K": [0.016, 0.16, 1.5, 9.9], "600 K": [0.011, 0.11, 1.0, 8.7], "900 K": [0.0084, 0.084, 0.83, 7.6]}, "conductivity_over_relaxation_time_by_axis_1e18_per_ohm_m_s": {"a": {"300 K": [0.012, 0.12, 1.2, 8.7], "600 K": [0.0091, 0.09, 0.89, 7.8], "900 K": [0.0075, 0.075, 0.74, 7.0]}, "c": {"300 K": [0.024, 0.24, 2.2, 12], "600 K": [0.014, 0.14, 1.4, 10], "900 K": [0.01, 0.1, 1.0, 8.9]}}, "fermi_level_below_the_valence_band_top_eV": {"300 K": [-0.12, -0.06, 0.0, 0.1], "600 K": [-0.32, -0.2, -0.08, 0.06], "900 K": [-0.54, -0.36, -0.18, 0.02]}, "conductivity_mass_in_electron_masses": {"300 K": [1.8, 1.8, 1.8, 2.8], "600 K": [2.6, 2.6, 2.7, 3.2], "900 K": [3.3, 3.3, 3.4, 3.7]}, "seebeck_mass_in_electron_masses": {"300 K": [2.6, 2.6, 2.6, 3.3], "600 K": [3.2, 3.2, 3.2, 3.7], "900 K": [3.6, 3.6, 3.7, 3.9]}, "highest_power_factor_over_relaxation_time_1e10_W_per_m_K2_s": {"300 K": 8.6, "600 K": 25, "900 K": 37}, "doping_at_that_power_factor_per_cm3": {"300 K": 2e+20, "600 K": 1e+21, "900 K": 1e+21}, "seebeck_coefficient_at_that_power_factor_microvolt_per_K": {"300 K": 158, "600 K": 171, "900 K": 222}, "gap_of_these_bands_eV": 4.75}, "structure": {"cell": {"a": 4.138, "c": 20.958}, "sites": [["Sr", "2a", 0, 0, 0], ["Sr", "4e", 0, 0, 0.1863], ["Zr", "4e", 0, 0, 0.3999], ["O", "2b", 0, 0, 0.5], ["O", "4e", 0, 0, 0.3007], ["O", "8g", 0, 0.5, 0.0982]], "relaxed_in": "r²SCAN", "starting_structure": "a calculated one from the Materials Project"}, "ground_state": {"method": "r²SCAN", "program": "dft", "energy_above_hull_meV_per_atom": 37, "magnetic_order": "none"}, "notes_on_the_results": {"notes": ["The bands are r²SCAN's, corrected by a fit to HSE06's own levels at 40 k-points. Near the edges the fit misses a point that is left out of it by about 4 meV, on average.", "The bands have a gap of 4.75 eV, against a gap of 3.79 eV in r²SCAN with spin–orbit coupling.", "Within 0.3 eV of their top, the valence bands have maxima at the zone-boundary point k = (0.5, 0.5, 0) (2 valleys) and at Γ (one valley, 0.27 eV lower). Here k is in the reciprocal axes of the conventional cell. Valleys with a barrier of under 15 meV between them count as one. Where two bands cross, the interpolation can make the crossing look like a valley.", "The sums count the calculated bands' states within 1.2 eV of the band edges, with BoltzTraP2's limit on the Fermi function's argument (fd._FD_XMAX) set to 60. For the second set, our script finds the mean squared velocity at each energy in bins of 0.005 meV, on up to eight randomly shifted k-meshes.", "BoltzTraP2 interpolated the bands from 293 k-points that symmetry leaves distinct, and misses further points near the edges by about 1 meV. The crystal's lattice planes lie up to 10.5 Å apart, so each k-point near a band edge was put on a line of 12 across the zone, at right angles to those planes. As a check, the sums were repeated with lines of half as many, and with a Fourier series that is smoother from one line to the next, each time with other random shifts. That changes the given tables of Seebeck coefficients and conductivities by 4% or less, with a coefficient's size taken as at least 86 μV/K and at most 500.", "The highest power factor is sought among the dopings of 10¹⁷ to 10²¹ per cm³ that give the coefficient the carriers' own sign, and leave the Fermi level within 0.5 eV of the gap. At 600 and 900 K it is still rising at one of those limits.", "The remaining notes are on the crystal's structure and ground state.", "Another structure of this formula, one built by analogy in space group Ccce, lies 21 meV per atom below the crystal."]}, "run_times": {"this_property": ["r²SCAN+SOC single point with band energies, 4 runs (12 atoms, 64 k-points): from 8 s (bands at 8 k-points) to 25 s (bands at 91 k-points) on 16 vCPUs (AMD EPYC), summing to 63 s.", "r²SCAN+SOC single point with band energies (12 atoms, 64 k-points, bands at 6 k-points): 14 s on 4 vCPUs (AMD EPYC).", "Gaussian-process model of a hybrid's correction to the bands, 3 runs: 2 s each on 4 vCPUs (AMD EPYC), summing to 6 s.", "HSE06+SOC single point with band energies, 2 runs (12 atoms, 25 k-points, light settings): 52 s (bands at 15 k-points) and 56 s (bands at 19 k-points) on 16 vCPUs (AMD EPYC).", "r²SCAN+SOC single point with band energies, 2 runs (12 atoms, 64 k-points): 70 s (bands at 76 k-points) and 78 s (bands at 75 k-points) on 16 vCPUs (Intel Xeon).", "BoltzTraP2, band interpolation and Boltzmann transport, 3 runs (12 atoms, 14 bands): from 26 s (206 irreducible k-points) to 30 s (293 irreducible k-points) on 4 vCPUs (AMD EPYC), summing to 86 s.", "BoltzTraP2, band interpolation and search for valleys (12 atoms, 14 bands, 148 irreducible k-points): 4 s on 4 vCPUs (AMD EPYC).", "Together these used 92 vCPU-minutes."]}}